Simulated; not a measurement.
{"formula": "LaMg6Ge2", "space_group": "P4/mmm", "property": "electric field gradients and quadrupole couplings", "method": {"name": "r²SCAN", "program": "dft", "known_error": "In our tests on 74 crystals, 83 quadrupole couplings of various elements lay typically 10% from the measured ones, and within 25% four times in five, though small ones can be far off."}, "notes": ["The gradients are for atoms at rest. Vzz is the tensor's principal value of largest size. A coupling is the size of eQVzz/h, for the isotope's tabulated quadrupole moment Q (Stone, IAEA, INDC(NDS)-0833, 2021). A site's number counts its element's sites in the structure's order."], "caution": "Some of these results are doubtful; see the notes after them.", "values": {"sites": {"La": {"Vzz_1e21_V_per_m2": 3.97, "asymmetry": 0.0, "Vzz_axis": "along c", "isotope": "139La", "quadrupole_coupling_size_MHz": 19.8, "highest_NQR_line_MHz": 4.23}, "Mg1": {"Vzz_1e21_V_per_m2": -0.23, "asymmetry": 0.0, "isotope": "25Mg", "quadrupole_coupling_size_MHz": 1.09, "highest_NQR_line_MHz": 0.326}, "Mg2": {"Vzz_1e21_V_per_m2": -0.45, "asymmetry": 0.0, "isotope": "25Mg", "quadrupole_coupling_size_MHz": 2.16, "highest_NQR_line_MHz": 0.647}, "Mg3": {"Vzz_1e21_V_per_m2": 0.56, "asymmetry": 0.53, "isotope": "25Mg", "quadrupole_coupling_size_MHz": 2.69, "highest_NQR_line_MHz": 0.768}, "Ge": {"Vzz_1e21_V_per_m2": 9.16, "asymmetry": 0.0, "isotope": "73Ge", "quadrupole_coupling_size_MHz": 43.4, "highest_NQR_line_MHz": 7.24}}}, "structure": {"cell": {"a": 4.376, "c": 10.541}, "sites": [["La", "1a", 0, 0, 0], ["Mg", "1b", 0, 0, 0.5], ["Mg", "1d", 0.5, 0.5, 0.5], ["Mg", "4i", 0, 0.5, 0.2781], ["Ge", "2h", 0.5, 0.5, 0.12]], "relaxed_in": "r²SCAN", "starting_structure": "a calculated one from the Alexandria database"}, "ground_state": {"method": "r²SCAN", "program": "dft", "energy_above_hull_meV_per_atom": 32, "magnetic_order": "none"}, "notes_on_the_results": {"notes": ["At Mg1, Mg2, Mg3 and Ge, a coarser mesh of k-points may change the gradient by up to a quarter, or by 0.04 × 10²¹ V/m² where it is small."]}, "run_times": {"this_property": ["r²SCAN single point with electric field gradients (9 atoms, 1,960 k-points): 14 s on 16 vCPUs (AMD EPYC).", "r²SCAN single point with electric field gradients (9 atoms, 968 k-points): 20 s on 4 vCPUs (AMD EPYC).", "Together these used 5.1 vCPU-minutes."]}}